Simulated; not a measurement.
{"series": "recombinative desorption, as the site changes (reaction: H* + H* → H₂(g); crystal: Ge; face: (001)-2×1; cover of the other sites: H; site's atoms: Ge and Si)", "what_changes": "the site", "about": "These values are gathered from the members' own records, and the series may have further members that aren't given here. A pair of members is compared in the methods that have both. The methods disagree on it if two put it in opposite orders, each by more than any stated margin, and it's otherwise too close to tell if one is within that margin. Signs are counted likewise. A percentage is null where the mean size is within the margin. Agreement between methods doesn't show that they're right.", "quantities": [{"quantity": "the barrier from the lowest earlier minimum on the surface to the saddle, in eV", "methods_and_checks": ["Plane-wave PAW DFT on slabs in the DFT code, with no zero-point terms. A learned potential proposed the structures, r²SCAN+rVV10 converged them, and any other method is a single point on those. This sort of step missed our check against measurements. Against 6 measured barriers to the desorption of H₂ from Si, Ge and diamond, and of HCl and HBr from Ge, with zero-point terms added and the lowest of our mechanisms for each, r²SCAN+rVV10 was off by 0.33 eV on average (15% of their mean size), and too high in 4. On the same structures the error was 0.34 eV (15%) in HSE06-D3(BJ), 0.43 eV (19%) in rev-vdW-DF2, 0.49 eV (21%) in RPBE. Of 8 differences over 0.3 eV between those cases, r²SCAN+rVV10 had the right sign in 8, and was off by 0.63 eV (39%) on average. Most of the references rest on desorption peaks with an assumed prefactor, and are uncertain by about 15%. The largest misses, on diamond, are each for one mechanism. RPBE has no dispersion term, so can put a state that dispersion binds, as it does a large adsorbed molecule, far too high. The methods' agreement is therefore also counted without it. A value “on a cluster” is a hybrid's on the slab, corrected to the named method on a cluster that is cut from it, and so isn't independent of that hybrid's."], "members": [{"member": "at neighbouring atoms of two dimers in one row (Ge–H and Si–H)", "r²SCAN+rVV10": 1.99, "HSE06-D3(BJ)": 2.01, "rev-vdW-DF2": 1.64, "RPBE": 1.7, "ωB97M-V on a cluster": 2.51}, {"member": "at the two atoms of one dimer (Ge–H and Si–H)", "note": "Its own record lists a doubt.", "r²SCAN+rVV10": 2.22, "HSE06-D3(BJ)": 2.22, "rev-vdW-DF2": 1.96, "RPBE": 2.0, "ωB97M-V on a cluster": 2.45}], "agreement": {"margin": 0.03, "all methods but RPBE and ωB97M-V on a cluster": {"on_each_member's_sign": {"agree": 2, "disagree": 0}, "on_each_pair's_order": {"agree": 1, "disagree": 0}}, "all methods": {"on_each_member's_sign": {"agree": 2, "disagree": 0}, "on_each_pair's_order": {"agree": 0, "disagree": 1}}, "HSE06-D3(BJ) against r²SCAN+rVV10": {"on_each_member's_sign": {"agree": 2, "disagree": 0}, "on_each_pair's_order": {"agree": 1, "disagree": 0}, "mean_difference": 0.01, "mean_absolute_difference_as_percent_of_the_mean_size": 0.5, "mean_absolute_difference_in_changes_between_members_as_percent_of_their_mean_size": 8.7}, "rev-vdW-DF2 against r²SCAN+rVV10": {"on_each_member's_sign": {"agree": 2, "disagree": 0}, "on_each_pair's_order": {"agree": 1, "disagree": 0}, "mean_difference": -0.305, "mean_absolute_difference_as_percent_of_the_mean_size": 14.5, "mean_absolute_difference_in_changes_between_members_as_percent_of_their_mean_size": 39.1}, "RPBE against r²SCAN+rVV10": {"on_each_member's_sign": {"agree": 2, "disagree": 0}, "on_each_pair's_order": {"agree": 1, "disagree": 0}, "mean_difference": -0.255, "mean_absolute_difference_as_percent_of_the_mean_size": 12.1, "mean_absolute_difference_in_changes_between_members_as_percent_of_their_mean_size": 30.4}, "ωB97M-V on a cluster against r²SCAN+rVV10": {"on_each_member's_sign": {"agree": 2, "disagree": 0}, "on_each_pair's_order": {"agree": 0, "disagree": 1}, "mean_difference": 0.375, "mean_absolute_difference_as_percent_of_the_mean_size": 17.8, "mean_absolute_difference_in_changes_between_members_as_percent_of_their_mean_size": 126.1}}}, {"quantity": "the largest rise on the whole way from the reactants to the products, any desorption included, in eV", "methods_and_checks": ["Plane-wave PAW DFT on slabs in the DFT code, with no zero-point terms. A learned potential proposed the structures, r²SCAN+rVV10 converged them, and any other method is a single point on those. This sort of step missed our check against measurements. Against 6 measured barriers to the desorption of H₂ from Si, Ge and diamond, and of HCl and HBr from Ge, with zero-point terms added and the lowest of our mechanisms for each, r²SCAN+rVV10 was off by 0.33 eV on average (15% of their mean size), and too high in 4. On the same structures the error was 0.34 eV (15%) in HSE06-D3(BJ), 0.43 eV (19%) in rev-vdW-DF2, 0.49 eV (21%) in RPBE. Of 8 differences over 0.3 eV between those cases, r²SCAN+rVV10 had the right sign in 8, and was off by 0.63 eV (39%) on average. Most of the references rest on desorption peaks with an assumed prefactor, and are uncertain by about 15%. The largest misses, on diamond, are each for one mechanism. RPBE has no dispersion term, so can put a state that dispersion binds, as it does a large adsorbed molecule, far too high. The methods' agreement is therefore also counted without it. A value “on a cluster” is a hybrid's on the slab, corrected to the named method on a cluster that is cut from it, and so isn't independent of that hybrid's."], "members": [{"member": "at neighbouring atoms of two dimers in one row (Ge–H and Si–H)", "r²SCAN+rVV10": 1.99, "HSE06-D3(BJ)": 2.02, "rev-vdW-DF2": 1.78, "RPBE": 1.7, "ωB97M-V on a cluster": 2.51}, {"member": "at the two atoms of one dimer (Ge–H and Si–H)", "note": "Its own record lists a doubt.", "r²SCAN+rVV10": 2.22, "HSE06-D3(BJ)": 2.22, "rev-vdW-DF2": 1.96, "RPBE": 2.0, "ωB97M-V on a cluster": 2.45}], "agreement": {"margin": 0.03, "all methods but RPBE and ωB97M-V on a cluster": {"on_each_member's_sign": {"agree": 2, "disagree": 0}, "on_each_pair's_order": {"agree": 1, "disagree": 0}}, "all methods": {"on_each_member's_sign": {"agree": 2, "disagree": 0}, "on_each_pair's_order": {"agree": 0, "disagree": 1}}, "HSE06-D3(BJ) against r²SCAN+rVV10": {"on_each_member's_sign": {"agree": 2, "disagree": 0}, "on_each_pair's_order": {"agree": 1, "disagree": 0}, "mean_difference": 0.015, "mean_absolute_difference_as_percent_of_the_mean_size": 0.7, "mean_absolute_difference_in_changes_between_members_as_percent_of_their_mean_size": 13.0}, "rev-vdW-DF2 against r²SCAN+rVV10": {"on_each_member's_sign": {"agree": 2, "disagree": 0}, "on_each_pair's_order": {"agree": 1, "disagree": 0}, "mean_difference": -0.235, "mean_absolute_difference_as_percent_of_the_mean_size": 11.2, "mean_absolute_difference_in_changes_between_members_as_percent_of_their_mean_size": 21.7}, "RPBE against r²SCAN+rVV10": {"on_each_member's_sign": {"agree": 2, "disagree": 0}, "on_each_pair's_order": {"agree": 1, "disagree": 0}, "mean_difference": -0.255, "mean_absolute_difference_as_percent_of_the_mean_size": 12.1, "mean_absolute_difference_in_changes_between_members_as_percent_of_their_mean_size": 30.4}, "ωB97M-V on a cluster against r²SCAN+rVV10": {"on_each_member's_sign": {"agree": 2, "disagree": 0}, "on_each_pair's_order": {"agree": 0, "disagree": 1}, "mean_difference": 0.375, "mean_absolute_difference_as_percent_of_the_mean_size": 17.8, "mean_absolute_difference_in_changes_between_members_as_percent_of_their_mean_size": 126.1}}}, {"quantity": "the reaction energy, in eV", "methods_and_checks": ["Plane-wave PAW DFT on slabs in the DFT code, with no zero-point terms. A learned potential proposed the structures, r²SCAN+rVV10 converged them, and any other method is a single point on those. This sort of step missed our check against measurements. Against 6 measured barriers to the desorption of H₂ from Si, Ge and diamond, and of HCl and HBr from Ge, with zero-point terms added and the lowest of our mechanisms for each, r²SCAN+rVV10 was off by 0.33 eV on average (15% of their mean size), and too high in 4. On the same structures the error was 0.34 eV (15%) in HSE06-D3(BJ), 0.43 eV (19%) in rev-vdW-DF2, 0.49 eV (21%) in RPBE. Of 8 differences over 0.3 eV between those cases, r²SCAN+rVV10 had the right sign in 8, and was off by 0.63 eV (39%) on average. Most of the references rest on desorption peaks with an assumed prefactor, and are uncertain by about 15%. The largest misses, on diamond, are each for one mechanism. RPBE has no dispersion term, so can put a state that dispersion binds, as it does a large adsorbed molecule, far too high. The methods' agreement is therefore also counted without it. A value “on a cluster” is a hybrid's on the slab, corrected to the named method on a cluster that is cut from it, and so isn't independent of that hybrid's."], "members": [{"member": "at neighbouring atoms of two dimers in one row (Ge–H and Si–H)", "r²SCAN+rVV10": 1.98, "HSE06-D3(BJ)": 2.02, "rev-vdW-DF2": 1.78, "RPBE": 1.66}, {"member": "at the two atoms of one dimer (Ge–H and Si–H)", "note": "Its own record lists a doubt.", "r²SCAN+rVV10": 1.75, "HSE06-D3(BJ)": 1.74, "rev-vdW-DF2": 1.36, "RPBE": 1.25, "ωB97M-V on a cluster": 1.85}], "agreement": {"margin": 0.03, "all methods but RPBE and ωB97M-V on a cluster": {"on_each_member's_sign": {"agree": 2, "disagree": 0}, "on_each_pair's_order": {"agree": 1, "disagree": 0}}, "all methods": {"on_each_member's_sign": {"agree": 2, "disagree": 0}, "on_each_pair's_order": {"agree": 1, "disagree": 0}}, "HSE06-D3(BJ) against r²SCAN+rVV10": {"on_each_member's_sign": {"agree": 2, "disagree": 0}, "on_each_pair's_order": {"agree": 1, "disagree": 0}, "mean_difference": 0.015, "mean_absolute_difference_as_percent_of_the_mean_size": 1.3, "mean_absolute_difference_in_changes_between_members_as_percent_of_their_mean_size": 21.7}, "rev-vdW-DF2 against r²SCAN+rVV10": {"on_each_member's_sign": {"agree": 2, "disagree": 0}, "on_each_pair's_order": {"agree": 1, "disagree": 0}, "mean_difference": -0.295, "mean_absolute_difference_as_percent_of_the_mean_size": 15.8, "mean_absolute_difference_in_changes_between_members_as_percent_of_their_mean_size": 82.6}, "RPBE against r²SCAN+rVV10": {"on_each_member's_sign": {"agree": 2, "disagree": 0}, "on_each_pair's_order": {"agree": 1, "disagree": 0}, "mean_difference": -0.41, "mean_absolute_difference_as_percent_of_the_mean_size": 22.0, "mean_absolute_difference_in_changes_between_members_as_percent_of_their_mean_size": 78.3}}}]}